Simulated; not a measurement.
{"formula": "NaPu5Br12", "space_group": "C2/m", "property": "relaxed structure and formation energy", "method": {"name": "r²SCAN+rVV10", "program": "dft", "known_error": "On compounds of Pa to Cm in our tests, with or without rVV10, it missed over 50 measured formation enthalpies by 0.07 to 0.08 eV per atom and 147 volumes by 2.2% on average."}, "notes": ["A learned potential took the relaxation's first steps, and DFT finished it. No distortion of lower symmetry was looked for, except any that an order of spins or orbitals brings, so the crystal may be unstable against one.", "The values with spin–orbit coupling rest on a further run, with no atom moved and the spins started along c. All the others leave it out. With Pa to Cm we haven't tested the coupling's effect on the formation energy against measurement, and it can differ much between functionals and between programs.", "The hull is built from a list of measured and predicted phases of these elements, in the same method. Most of those were relaxed by a learned potential and then loosely by DFT, which in a few left the potential's cell as it was.", "In our tests the cohesive energies of Th to Cm missed by up to 1 eV per atom.", "The density takes Pu's mass number as 244.", "The states at the Fermi level are averaged over about 0.1 eV.", "A label such as Pu1 counts that element's sites, in the structure's order.", "The formation energy is relative to bcc Na, distorted δ-Pu (not its usual form, antiferromagnetic in r²SCAN+rVV10, unlike the real metal) and solid Br₂.", "Our list of phases has no other structure of this formula, so none was compared.", "A partly filled 5f shell has several states in r²SCAN, and a calculation can end in one that is up to 0.1 eV per atom above the lowest, with another gap and another ranking of the magnetic orders. In our tests, r²SCAN's volumes for metals with moments on plutonium ran from 6% too small to 10% too large. In our tests, r²SCAN put plutonium's dihalides, Pu₂Cl₅ and Pu₂Br₅ 50 to 150 meV per atom below mixtures of the metal and the trihalide. That is doubtful, since a study of the phase diagram of Pu and PuCl₃ found no lower chloride (Los Alamos report LADC-5728).", "The moments on plutonium are the spins alone, without the orbital moment, which opposes the spin and is usually as large or larger. The real moments on plutonium, and their order, may be quite different, and in many such metals they vanish. With five 5f electrons plutonium's real moment is about 1 μB at most, and with six it is zero, so a larger spin here doesn't mean a larger real moment.", "Plutonium has no stable isotope, so this crystal is radioactive.", "DFT can miss strong correlation in the 5f bands of plutonium, so the real states at the Fermi level may be quite different.", "Without a U, r²SCAN+rVV10 can turn an insulating oxide or halide with moments into a metal.", "r²SCAN+rVV10 can give a metal moments that are too large, or that the real one lacks, and can choose the wrong order."], "caution": "Some of these results are doubtful; see the notes after them.", "values": {"formation_energy_eV_per_atom": -1.828, "energy_above_hull_meV_per_atom": 37, "cohesive_energy_eV_per_atom": 3.91, "band_gap_eV": 0.0, "states_at_fermi_level_per_eV_per_atom": 0.66, "unenhanced_sommerfeld_coefficient_mJ_per_K2_per_mol_of_atoms": 1.55, "density_g_per_cm3": 6.02, "volume_Å3_per_atom": 33.74, "magnetic_order": "ferromagnetic", "kind_of_order_is_decided_in_this_method": false, "net_moment_μB_per_formula_unit": 29.0, "formation_energy_with_spin_orbit_eV_per_atom": -1.752, "band_gap_with_spin_orbit_eV": 0.0, "states_at_fermi_level_with_spin_orbit_per_eV_per_atom": 0.76, "dimensions_of_bonding": 2, "is_polar": false, "nearest_neighbours_Å": {"Pu–Br": 2.96, "Na–Br": 2.98}, "neighbours": {"Na": "6 Br (4 at 2.98 and 2 at 2.99 Å) [NaBr₆ octahedron, angles 85 to 95°]", "Pu1, Pu2 and Pu3": "6 Br at 2.96 to 2.99 Å [PuBr₆ octahedron, angles 85 to 95°]", "Br1 and Br3": "3 Pu at 2.98 to 2.99 Å", "Br2 and Br4": "2 Pu at 2.96 to 2.98 Å and 1 Na at 2.98 to 2.99 Å"}, "lowest_mixture_of_other_formulas": [{"formula": "Pu3Br7", "space_group": "P6_3mc", "share_of_atoms": 0.873, "formation_energy_eV_per_atom": -1.907, "structure_is_from": "Alexandria"}, {"formula": "NaBr", "space_group": "Fm-3m", "share_of_atoms": 0.111, "formation_energy_eV_per_atom": -1.8, "structure_is_from": "the Materials Project"}, {"formula": "Pu", "share_of_atoms": 0.016}], "energy_above_that_mixture_meV_per_atom": 37}, "structure": {"cell": {"a": 7.609, "b": 13.127, "c": 12.42, "beta": 101.76}, "sites": [["Na", "2a", 0, 0, 0], ["Pu", "2d", 0, 0.5, 0.5], ["Pu", "4g", 0, 0.3335, 0], ["Pu", "4h", 0, 0.1669, 0.5], ["Br", "4i", 0.2096, 0, 0.6297], ["Br", "4i", 0.3772, 0, 0.1282], ["Br", "8j", 0.2102, 0.3336, 0.6299], ["Br", "8j", 0.1244, 0.1675, 0.8718]], "relaxed_in": "r²SCAN+rVV10", "before_relaxation": {"source": "a calculated one from the Alexandria database", "space_group": "C2/m", "cell": {"a": 7.394, "b": 12.841, "c": 14.076, "beta": 90.02}, "sites": [["Na", "2a", 0, 0, 0], ["Pu", "2d", 0, 0.5, 0.5], ["Pu", "4g", 0, 0.3334, 0], ["Pu", "4h", 0, 0.1666, 0.5], ["Br", "4i", 0.1664, 0, 0.6187], ["Br", "4i", 0.341, 0, 0.1166], ["Br", "8j", 0.1664, 0.3333, 0.6185], ["Br", "8j", 0.1699, 0.1704, 0.8835]]}}, "notes_on_the_results": {"notes": ["Through its 6 Br, Na shares edges with 6 Pu. Through their 6 Br, Pu1 and Pu3 each share edges with 6 Pu. Through its 6 Br, Pu2 shares edges with 3 Na and 3 Pu.", "The strongest bonds, judged by their lengths, form layers, and the shortest contact between those is Br–Br at 3.87 Å.", "The magnetic order is undecided, since the states that were compared may fill their orbitals differently."]}, "run_times": {"relaxation_and_ground_state": ["The learned potential PET-OMat, first guess at the structure, which DFT may not use (18 atoms): 9 s on 4 vCPUs (AMD EPYC).", "r²SCAN+rVV10 single point, 38 runs (spin-polarised): from 81 s (18 atoms, 42 k-points, light settings) to 32 min (36 atoms, 21 k-points, light settings) on 16 vCPUs, summing to 4.4 h.", "r²SCAN+rVV10 single point, 2 runs (spin-polarised): 34 min (36 atoms, 96 k-points) and 91 min (72 atoms, 12 k-points, light settings) on 32 vCPUs (Intel Xeon).", "r²SCAN+rVV10 relaxation, with its SCF unconverged, 3 runs (spin-polarised): from 6.2 min (18 atoms, 60 k-points) to 11 min (36 atoms, 32 k-points) on 16 vCPUs (Intel Xeon), summing to 24 min.", "r²SCAN+rVV10 relaxation, 4 runs (spin-polarised): from 20 min (18 atoms, 75 k-points, 8 steps) to 1.9 h (18 atoms, 60 k-points, 28 steps) on 32 vCPUs (Intel Xeon), summing to 4.5 h.", "r²SCAN+rVV10 relaxation, 2 runs (spin-polarised): 21 min (18 atoms, 168 k-points, 6 steps) and 31 min (36 atoms, 84 k-points, 2 steps) on 16 vCPUs (Intel Xeon).", "r²SCAN+rVV10 single point, with its SCF unconverged, 2 runs (spin-polarised, light settings): 4.0 min (18 atoms, 30 k-points) and 22 min (72 atoms, 12 k-points) on 16 vCPUs (Intel Xeon).", "r²SCAN+rVV10 single point with band energies, 3 runs (18 atoms, 168 k-points, spin-polarised): from 6.0 min (bands at 46 k-points) to 13 min (bands at 132 k-points) on 16 vCPUs (Intel Xeon), summing to 28 min.", "r²SCAN+rVV10 single point with density of states (18 atoms, 45 k-points, 360-point k-mesh for the density of states, spin-polarised): 8.0 min on 16 vCPUs (Intel Xeon).", "r²SCAN+rVV10+SOC single point with density of states (18 atoms, 45 k-points, 360-point k-mesh for the density of states): 47 min on 16 vCPUs (Intel Xeon).", "Together these used 330 vCPU-hours."]}}